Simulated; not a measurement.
{"formula": "Ti5NbIr6", "space_group": "Immm", "property": "Mössbauer parameters", "of": {"nucleus": "193Ir"}, "method": {"name": "r²SCAN", "program": "dft", "known_error": "These runs use's own PAW data, which differ from the ground state's."}, "notes": ["Spin–orbit coupling is left out, which can move the gradients at and beside Ir. In our tests it moved some heavy elements' by next to nothing, and Bi's in Bi₂Se₃ by over half."], "values": {"sites": {"Ir1": {"isomer_shift_mm_per_s": 1.22, "quadrupole_splitting_mm_per_s": -1.19, "Vzz_1e21_V_per_m2": -7.68, "asymmetry": 0.16, "Vzz_axis": "along b"}, "Ir2": {"isomer_shift_mm_per_s": 1.25, "quadrupole_splitting_mm_per_s": 1.64, "Vzz_1e21_V_per_m2": 10.4, "asymmetry": 0.4, "Vzz_axis": "at 24° to its shortest bond (to Ti)"}}, "mean_isomer_shift_mm_per_s": 1.24}, "structure": {"cell": {"a": 4.189, "b": 7.019, "c": 12.233}, "sites": [["Ti", "2a", 0, 0, 0], ["Ti", "4i", 0, 0, 0.3552], ["Ti", "4j", 0.5, 0, 0.1847], ["Nb", "2d", 0.5, 0, 0.5], ["Ir", "4h", 0, 0.2851, 0.5], ["Ir", "8l", 0, 0.2278, 0.1681]], "relaxed_in": "r²SCAN", "starting_structure": "a calculated one from the Alexandria database"}, "ground_state": {"method": "r²SCAN", "program": "dft", "energy_above_hull_meV_per_atom": 0, "magnetic_order": "none"}, "notes_on_the_results": {"notes": ["The parameters are for atoms at rest. Velocities are for the γ ray of 73 keV. The splitting has the sign of eQVzz, for the ground level's tabulated quadrupole moment Q of +751 mb (Stone, IAEA, INDC(NDS)-0833, 2021). A site's number counts its element's sites in the structure's order.", "By Löwdin's projections in the DFT code, Ir1's d orbitals hold 7.96 electrons, and dxy + dx²−y² − (dxz + dyz)/2 − dz² is −0.02, with z along the axis of Vzz; Ir2's d orbitals hold 7.99 electrons, and dxy + dx²−y² − (dxz + dyz)/2 − dz² is −0.01, with z along the axis of Vzz. These counts move charge from anions to cations, so they compare only between sites with like neighbours, and to about 0.03 electron. A positive imbalance makes Vzz more positive, but uneven p orbitals, which aren't counted, often outweigh it.", "The isomer shift is against Ir metal, from the density at the nucleus by a straight line that is fitted to the measured shifts of 7 sites. So few sites make the known error itself unsure, and five of them are complex ions, which we calculated in salts of our own choice."]}, "run_times": {"this_property": ["r²SCAN single point with electric field gradients (12 atoms, 1,080 k-points): 2.2 min on 4 vCPUs (Intel Xeon).", "r²SCAN single point with electric field gradients on a coarser k-mesh as a check (12 atoms, 480 k-points): 44 s on 4 vCPUs (Intel Xeon).", "r²SCAN single point (12 atoms, 480 k-points): 44 s on 4 vCPUs (AMD EPYC).", "Together these used 15 vCPU-minutes."]}}